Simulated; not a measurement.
{"formula": "LiH", "space_group": "Fm-3m", "property": "an insulator's gap by self-consistent GW, with excitons in the screening", "method": {"name": "QSGW with the vertex, starting from the crystal as relaxed in r²SCAN", "program": "VASP 6.6.1; our DFT code", "as_run": ["QSGW with the vertex, by VASP on top of our DFT code's G₀W₀, on the structure that r²SCAN relaxed in our DFT code, without spin–orbit coupling or phonons. Starting from HSE06, the levels and orbitals are iterated in both G and the screening, first plainly and then with the attraction between electrons and holes in the screening."], "by_quantity": ["band gap, least direct gap: QSGW with the vertex"], "in_general": "Quasiparticle self-consistent GW, with a vertex that adds the attraction between electrons and holes to its screening, and so removes most of plain QSGW's excess. A like method missed measured gaps by 0.3 eV on average over 101 crystals (Großmann and colleagues, 2025). Spin–orbit coupling and phonons, which both narrow gaps, are left out. Our DFT code calculates the first step and VASP the further cycles. Our own scripts extrapolate the first step in plane waves and k-points, add the cycles' change, corrected for their coarse mesh, and interpolate onto denser bands."}, "notes": ["QSGW with the vertex, by VASP on top of our DFT code's G₀W₀, on the structure that r²SCAN relaxed in our DFT code, without spin–orbit coupling or phonons. Starting from HSE06, the levels and orbitals are iterated in both G and the screening, first plainly and then with the attraction between electrons and holes in the screening.", "The attraction between electrons and holes makes the electrons screen more strongly, and that is what narrows the gap."], "caution": "Some of these results are doubtful; see the notes after them.", "values": {"band_gap_by_QSGW_with_the_vertex_in_eV": 5.59, "least_direct_gap_by_QSGW_with_the_vertex_in_eV": 5.59}, "structure": {"cell": {"a": 4.006}, "sites": [["Li", "4a", 0, 0, 0], ["H", "4b", 0.5, 0.5, 0.5]], "relaxed_in": "r²SCAN", "starting_structure": "a measured one, of the deuterated compound, from the Crystallography Open Database"}, "notes_on_the_results": {"notes": ["Band gap by QSGW with the vertex: 5.59 eV, direct, at X.", "Between the two edge states HSE06 gives a gap of 3.97 eV, one step of GW from it gives 5.57, QSGW gives 6.39 and QSGW with the vertex gives 5.59."], "on_the_method": {"caveats": ["The vertex's step is from 128 k-points, with 1 filled band and 20 empty ones. The numerical error is about ±0.21 eV, its largest part from the vertex's bands and cycles."], "uncertainty_of_the_calculation": {"band gap": "0.21 eV"}}}, "run_times": {"this_calculation": ["Our DFT code, G₀W₀@HSE06 quasiparticle energies with their ground state, 2 runs (2 atoms, 39 bands, 100 eV screening cutoff): 24 s (128 k-points) and 82 s (8×8×8 k-mesh) on 4 vCPUs (Intel Xeon).", "Our DFT code, G₀W₀@r²SCAN quasiparticle energies with their ground state, 4 runs (2 atoms, 3×3×3 k-mesh): from 1 s (39 bands, 100 eV screening cutoff) to 9 s (538 bands, 600 eV screening cutoff) on 4 vCPUs (Intel Xeon), summing to 15 s.", "Our DFT code, r²SCAN single point with band energies (2 atoms, 8×8×8 k-mesh, bands at 28 k-points): 1 s on 4 vCPUs (Intel Xeon)."]}}